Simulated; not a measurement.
{"what": "The least recoil energy that knocks F off a surface, as in sputtering and in the ion step of plasma atomic layer etching", "surface": "a rearranged form of fluorinated rutile TiO₂(110), with terminal F and bridging F", "kick": "It's given to the F atom, along the outward normal.", "series": "Other records change the material, its ending, the modifier, its coverage, the kicked atoms or the angle.", "method": "Born–Oppenheimer molecular dynamics in plane-wave PAW DFT, with r²SCAN in VASP, a cutoff of 400 eV and no dipole correction. It has Γ alone, Gaussian smearing of 0.08 eV, whose free energy it follows, and the PAW files F, H, O and Ti_pv.", "search": "The kicked atoms are given one common velocity, and the rest start still, at 0 K. Velocity Verlet moves them on VASP's forces, with no thermostat and a time step that keeps each move under about 0.1 Å. As bonds stretch, the electrons are solved again from spin-polarised starts, and a lower state is taken. A trial near the threshold then goes back to about where that state became the lower. The energy that it still gains is added to the outward motion of the kicked atoms and their ligands. A trial ends once the leading atom has turned back, or has come clear, with whatever it carries, by 2.5 Å more than the covalent radii's sum and at least 4 Å, or by 0.8 Å less once it's over the whole slab and pulled by under 0.2 eV/Å. One that does neither in 1.6 ps or 700 steps, or that nears the slab's next image, counts as not leaving. One that is clear counts as leaving if it has energy to spare. That is its kinetic energy along the normal, less the binding that remains and the numerical drift of the total energy, of which a hot molecule, or one with atoms that weren't kicked, is charged only its rise's share. The binding comes from the slab and the fragment calculated apart, each neutral and as it stands. Kicks are tried until one that takes it off and one that doesn't lie within 6%. That assumes that a stronger kick never does less, which can fail where the atom runs into others or can take them with it. Where that seemed likely, a weaker kick was tried too.", "limits": "This is one site and one direction, and counts only the first flight. What leaves is taken to be neutral, and the electrons stay in their lowest state that was found. Their total spin is free to change, which a real flight may be too quick for, and would then cost more. There are no vibrations, which would spread the threshold, and no spin–orbit coupling, which would lower it for a heavy open-shell atom. It isn't the ion energy at which sputtering begins, since an ion passes on only part of its energy, and that has to be turned outwards.", "check_against_measurements": "Three thresholds in r²SCAN were checked against electron-beam damage. A threshold's largest part is the energy to free an atom, which was checked by 24 elements' cohesive energies, without zero-point or spin–orbit terms. In r²SCAN those are a mean of 0.36 eV (6%) off, and the differences between elements 0.51 eV (25%), of which 94% have the right sign. The three thresholds meet the marks that were set beforehand, and those differences miss theirs, of 20%. Neither check has a surface of this sort, so it's unchecked.", "slab": "Ti₃₆F₁₂H₁₂O₇₂, over 115 Å². The slab was cut from the bulk crystal, with 3 trilayers, of which the lowest is held. Some of the top layer's O were each exchanged for two F, at places that were sought with the learned potential PET-MAD and ranked in r²SCAN+rVV10. Its back has split water, which stands in for the crystal below. Binding on this face swings with the number of layers. On the bare slab, split water is bound about 0.1 eV (8%) more strongly than the mean for six and seven layers, and NH₃ within 2% of it. The slab's highest filled level lies in its lower half, about 0.3 eV inside the upper half's gap. The slab's lowest empty level lies in its lower half, about 0.2 eV inside the upper half's gap. This is the ordered form. One in which a few F have changed places with in-plane O is lower by about 0.01 eV for each F. All that, and any count in its name, describes the surface as it was first made. A further search with nothing added, on learned potentials and then in DFT, found a rearranged form, which is the start here. Its energy against the first, in eV a cell, is -0.50 in r²SCAN+rVV10, -1.44 in RPBE and -0.67 in rev-vdW-DF2. Back bonds broken: 5 Ti–O and 2 Ti–F. New ones: 1 Ti–F and 2 Ti–O. Some F has gone into the slab, down to 3.2 Å under its top cation. A real surface needn't have this form. Its lattice is r²SCAN+rVV10's, from our DFT code. Its free atoms were relaxed in r²SCAN in VASP, to a largest force of 0.04 eV/Å.", "threshold_in_r²SCAN": {"eV": 6.37, "between_eV": [6.096, 6.419], "found": "where the spare energy vanishes, by interpolation", "the_F_leaves_just_above_it_as": "F", "ratio_to_the_frozen_removal_energy": 1.11}, "doubts": ["Some of these results are doubtful; see the notes after them."], "the_kicked_atoms": {"about": "In r²SCAN, before the kick. Bonds are judged by distance, up to 1.25 times the covalent radii's sum, but none is counted between a compound's cations, and only one for an H on a non-metal. Bader's charges scatter by about 0.1 e between like atoms.", "kicked_mass_Da": 19.0, "depth_of_the_F_under_the_highest_atom_Å": 0.0, "bonds_to_the_rest_Å": {"F–Ti": [1.76]}, "Bader_charges_e": {"the_kicked_F": -0.56, "mean_of_the_atoms_that_hold_it": {"Ti": 2.36}}, "the_slab's_gap_on_these_k_points_eV": 2.22}, "frozen_removal_energy": {"about": "The energy to take the kicked atoms far away with every atom frozen, theirs and the slab's, as single points on the r²SCAN structure. The slab and the free atoms are each neutral, and each the lowest that a few starting spins led to. The other methods start from r²SCAN's electronic states, and only rVV10 has long-range dispersion. Nothing relaxes, so it's more than a desorption energy.", "eV": {"r²SCAN": 5.76, "r²SCAN+rVV10": 5.81, "PBEsol": 6.09, "RPBE": 5.52, "HSE06": 5.26}, "the_methods": "agree that it costs energy", "spread_eV": 0.83, "spread_%_of_r²SCAN's": 14.4, "moments_in_r²SCAN_μB": {"free F": 1, "the slab that is left": 0.87}}, "trials_in_r²SCAN": [{"kick_eV": 6.096, "outcome": "F comes clear, but would fall back", "after_fs": 72, "steps_calculated": 33, "highest_rise_Å": 2.67, "kinetic_energy_along_the_normal_eV": 0.37, "binding_that_remains_eV": 0.61, "spare_eV": -0.29, "gained_by_changes_of_spin_state_eV": 0.04, "drift_of_the_total_energy_%_of_the_kick": 0.8}, {"kick_eV": 6.419, "outcome": "F leaves", "after_fs": 65, "steps_calculated": 40, "highest_rise_Å": 2.8, "kinetic_energy_along_the_normal_eV": 0.73, "binding_that_remains_eV": 0.61, "spare_eV": 0.05, "gained_by_changes_of_spin_state_eV": 0.02, "drift_of_the_total_energy_%_of_the_kick": 1.1}, {"kick_eV": 6.772, "outcome": "F leaves", "after_fs": 61, "steps_calculated": 35, "highest_rise_Å": 2.92, "kinetic_energy_along_the_normal_eV": 1.1, "binding_that_remains_eV": 0.59, "spare_eV": 0.44, "gained_by_changes_of_spin_state_eV": 0.02, "drift_of_the_total_energy_%_of_the_kick": 1.0}, {"kick_eV": 8.36, "outcome": "F leaves", "after_fs": 40, "steps_calculated": 37, "highest_rise_Å": 2.67, "kinetic_energy_along_the_normal_eV": 2.91, "binding_that_remains_eV": 0.76, "spare_eV": 2.04, "gained_by_changes_of_spin_state_eV": 0.06, "drift_of_the_total_energy_%_of_the_kick": 1.3}], "the_slowest_flight_that_left": {"about": "In r²SCAN, after the kick of 6.419 eV. The rise, the kinetic energy and the pull are along the normal, for the centre of mass of the kicked atoms with any ligands that hung on them, less any that have broken away. Their moment is that within the PAW spheres, which hold only part of it.", "columns": ["fs", "rise_Å", "kinetic_energy_eV", "the_cell's_potential_energy_eV", "pull_back_eV_per_Å", "moment_μB"], "rows": [[7.01, 0.53, 4.73, 1.69, 4.08, 0.0], [15.67, 1.06, 2.83, 3.43, 2.95, 0.0], [26.98, 1.59, 1.63, 4.59, 1.69, 0.25], [38.99, 2.03, 1.08, 5.15, 0.86, 0.4], [56.27, 2.55, 0.8, 5.29, 0.3, 0.52]], "hardest_pull_eV_per_Å": 4.15, "at_a_rise_of_Å": 0.45, "as_F_comes_clear": {"angle_from_the_normal_deg": 9, "kinetic_energy_of_its_sideways_motion_eV": 0.02, "kinetic_energy_of_the_slab_eV": 0.49, "largest_move_of_an_atom_of_the_slab_Å": 0.34}}, "least_energy_of_a_particle_that_could_give_the_kick": {"about": "By the kinematics of one elastic head-on collision, from the r²SCAN threshold. They hold only for one direct hit from behind the atom, as by an electron that has crossed a thin foil, and aren't thresholds for a plasma's ions.", "an_ion_eV": {"He": 11.1, "Ne": 6.38, "Ar": 7.3, "Kr": 10.6, "Xe": 14.4}, "an_electron_keV": 52.5}, "tests_of_the_method": {"The frozen removal energy in r²SCAN on a shifted 2×2 mesh": {"eV": 5.78, "difference_eV": 0.03, "difference_%": 0.4}}, "structure": {"about": "In Å, with atoms counted from 0.", "cell": [[10.972, 0.0, 0.0], [3.312, 10.46, 0.0], [0.0, 0.0, 26.4]], "symbols": ["O", "O", "O", "O", "O", "O", "H", "H", "H", "H", "H", "H", "H", "H", "H", "H", "H", "H", "O", "O", "O", "O", "O", "O", "Ti", "Ti", "Ti", "Ti", "Ti", "Ti", "Ti", "Ti", "Ti", "Ti", "Ti", "Ti", "O", "O", "O", "O", "O", "O", "O", "O", "O", "O", "O", "O", "O", "O", "O", "O", "O", "O", "O", "O", "O", "O", "O", "O", "Ti", "Ti", "Ti", "Ti", "Ti", "Ti", "Ti", "Ti", "Ti", "Ti", "Ti", "Ti", "O", "O", "O", "O", "O", "O", "O", "O", "O", "O", "O", "O", "O", "O", "O", "O", "O", "O", "O", "O", "O", "Ti", "Ti", "Ti", "Ti", "Ti", "Ti", "Ti", "Ti", "Ti", "Ti", "Ti", "Ti", "O", "F", "F", "O", "O", "O", "O", "O", "F", "F", "F", "O", "F", "O", "O", "O", "F", "O", "F", "O", "F", "F", "F", "F", "O", "O", "O"], "positions": [[9.626, 6.812, 2.391], [3.415, 10.298, 2.391], [4.865, 3.325, 2.391], [2.484, 1.582, 2.391], [7.245, 5.068, 2.391], [12.007, 8.555, 2.391], [0.694, 0.504, 2.0], [5.455, 3.991, 2.0], [10.216, 7.477, 2.0], [3.074, 2.247, 2.0], [7.836, 5.734, 2.0], [12.597, 9.221, 2.0], [7.132, 10.228, 2.433], [8.581, 3.255, 2.433], [2.371, 6.741, 2.433], [10.962, 4.998, 2.433], [4.751, 8.485, 2.433], [6.2, 1.511, 2.433], [7.608, 9.588, 3.001], [9.057, 2.615, 3.001], [2.846, 6.102, 3.001], [11.438, 4.358, 3.001], [5.227, 7.845, 3.001], [6.676, 0.872, 3.001], [0.0, 0.0, 4.27], [4.761, 3.487, 4.27], [9.523, 6.973, 4.27], [2.381, 1.743, 4.27], [7.142, 5.23, 4.27], [11.903, 8.717, 4.27], [10.247, 3.487, 4.27], [4.037, 6.974, 4.27], [5.486, 0.0, 4.27], [6.417, 8.717, 4.27], [7.867, 1.743, 4.27], [1.656, 5.23, 4.27], [11.413, 1.895, 4.27], [5.202, 5.382, 4.27], [9.964, 8.869, 4.27], [2.822, 3.639, 4.27], [7.583, 7.125, 4.27], [9.032, 0.152, 4.27], [4.321, 1.591, 4.27], [9.082, 5.078, 4.27], [2.871, 8.565, 4.27], [5.252, 10.308, 4.27], [6.701, 3.335, 4.27], [11.463, 6.821, 4.27], [7.608, 9.588, 5.538], [9.057, 2.615, 5.538], [2.846, 6.102, 5.538], [11.438, 4.358, 5.538], [5.227, 7.845, 5.538], [6.676, 0.872, 5.538], [3.353, 10.45, 6.298], [4.793, 3.467, 6.294], [9.537, 6.943, 6.307], [2.406, 1.722, 6.307], [7.174, 5.207, 6.318], [11.925, 8.696, 6.289], [7.646, 9.588, 7.616], [9.08, 2.588, 7.635], [2.88, 6.079, 7.527], [11.449, 4.326, 7.572], [5.276, 7.822, 7.536], [6.715, 0.838, 7.496], [1.197, 0.822, 7.665], [6.041, 4.363, 7.535], [10.7, 7.772, 7.47], [3.586, 2.597, 7.458], [8.349, 6.09, 7.719], [13.172, 9.591, 7.487], [4.777, 1.011, 7.586], [9.521, 4.49, 7.59], [3.307, 7.971, 7.561], [5.671, 9.714, 7.549], [7.137, 2.741, 7.57], [11.909, 6.24, 7.559], [11.022, 2.454, 7.543], [4.798, 5.934, 7.535], [9.578, 9.435, 7.543], [2.428, 4.195, 7.532], [7.174, 7.666, 7.509], [8.634, 0.699, 7.504], [4.755, 3.491, 8.845], [9.552, 6.995, 8.879], [2.399, 1.733, 8.87], [7.14, 5.23, 8.882], [11.932, 8.707, 8.819], [7.537, 9.451, 9.472], [2.89, 6.065, 9.545], [11.495, 4.341, 9.531], [5.274, 7.796, 9.558], [3.352, 10.424, 11.073], [4.788, 3.41, 10.679], [9.542, 6.873, 11.003], [2.416, 1.696, 10.784], [7.142, 5.16, 11.046], [12.011, 8.647, 10.585], [10.129, 3.319, 10.905], [4.125, 6.923, 10.763], [8.134, 11.535, 12.734], [6.577, 8.756, 10.765], [7.793, 1.605, 11.088], [1.653, 5.157, 10.733], [4.335, 1.574, 10.778], [2.799, 1.449, 12.705], [10.09, 8.827, 10.924], [9.106, 2.549, 9.55], [5.205, 5.352, 10.933], [3.297, 10.451, 8.856], [2.895, 8.503, 10.878], [9.879, 11.406, 12.261], [11.44, 4.346, 12.065], [5.232, 7.824, 12.066], [3.356, 10.367, 12.838], [1.937, -0.216, 10.83], [9.625, 7.014, 12.769], [0.476, 1.866, 10.95], [12.312, 10.503, 10.981], [2.823, 3.622, 10.909], [6.855, 0.883, 9.476], [9.017, 2.551, 12.085], [8.222, 13.451, 12.746], [7.617, 7.125, 10.937], [2.871, 6.085, 12.055], [7.538, 9.704, 12.213], [8.121, 11.238, 14.469], [7.2, 5.131, 12.81], [11.532, 6.803, 10.884], [9.123, 5.053, 10.871], [6.723, 3.3, 10.806]], "held_atoms": [0, 1, 2, 3, 4, 5, 6, 7, 8, 9, 10, 11, 12, 13, 14, 15, 16, 17, 18, 19, 20, 21, 22, 23, 24, 25, 26, 27, 28, 29, 30, 31, 32, 33, 34, 35, 36, 37, 38, 39, 40, 41, 42, 43, 44, 45, 46, 47, 48, 49, 50, 51, 52, 53], "kicked_atoms": [127], "direction_of_the_kick": [0, 0, 1], "moves_of_over_0.2_Å_by_the_end_of_the_trial_at_6.419_eV": {"O 105": [0.03, -0.01, 0.28], "F 106": [0.0, -0.04, 0.23], "O 112": [-0.05, 0.03, 0.22], "F 123": [-0.02, 0.0, 0.34], "F 126": [0.01, 0.05, 0.21], "F 127": [0.03, 0.23, 2.8]}}, "notes_on_the_results": {"doubts": ["At 6.084 eV: The electrons didn't converge after 61 fs of a trajectory."]}, "run_times": ["r²SCAN relaxation in VASP (132 atoms): 1,087 s on 32 vCPUs (AMD EPYC).", "single point in VASP (r²SCAN), 8 runs (131 to 132 atoms): 82 to 1,264 s each on 32 vCPUs (AMD EPYC, Intel Xeon).", "single points of a free atom or molecule in VASP, in several spin states (r²SCAN) (1 atoms): 45 s on 16 vCPUs (AMD EPYC).", "a leg of a r²SCAN trajectory in VASP, 14 runs (132 atoms): 3,191 to 15,188 s each on 32 vCPUs (AMD EPYC, Intel Xeon).", "a leg of a trajectory in VASP, with no result: 3,250 s on 32 vCPUs (Intel Xeon).", "single points in VASP (r²SCAN, r²SCAN+rVV10, PBEsol, RPBE), 2 runs (131 to 132 atoms): 196 to 1,284 s each on 32 vCPUs (AMD EPYC).", "single points of a free atom or molecule in VASP, in several spin states (r²SCAN, r²SCAN+rVV10, PBEsol, RPBE) (1 atoms): 59 s on 16 vCPUs (AMD EPYC).", "r²SCAN single point in VASP, with Bader's charges by critic2 (132 atoms): 182 s on 32 vCPUs (Intel Xeon).", "single points in VASP (r²SCAN, HSE06), 2 runs (131 to 132 atoms): 1,322 to 6,868 s each on 32 vCPUs (AMD EPYC).", "single points of a free atom or molecule in VASP, in several spin states (r²SCAN, HSE06) (1 atoms): 47 s on 16 vCPUs (AMD EPYC)."]}